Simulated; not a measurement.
{"series": "exchange with a surface group, as the crystal changes (reaction: H₂O(g) + C₂H₅* → OH* + C₂H₆(g); face: (0001); cover of the other sites: H; other atom's group: H)", "what_changes": "the crystal", "about": "These values are gathered from the members' own records, and the series may have further members that aren't given here. A pair of members is compared in the methods that have both. The methods disagree on it if two put it in opposite orders, each by more than any stated margin, and it's otherwise too close to tell if one is within that margin. Signs are counted likewise. A percentage is null where the mean size is within the margin. Agreement between methods doesn't show that they're right.", "quantities": [{"quantity": "the barrier from the lowest earlier minimum on the surface to the saddle, in eV", "methods_and_checks": ["Plane-wave PAW DFT on slabs in the DFT code, with no zero-point terms. A learned potential proposed the structures, r²SCAN+rVV10 converged them, and any other method is a single point on those. This sort of step hasn't been checked against measurements. Where 17 of our saddles' energies from the gas were set against experiments, mostly for small molecules on silicon and metals, r²SCAN+rVV10 was off by 0.38 eV on average (70% of their mean size), and too low in 16. On the same structures the error was 0.30 eV (55%) in rev-vdW-DF2, 0.28 eV (51%) in RPBE. RPBE has no dispersion term, so can put a state that dispersion binds, as it does a large adsorbed molecule, far too high. The methods' agreement is therefore also counted without it."], "members": [{"member": "GaN, at a surface Ga atom, with one top atom in four uncovered", "r²SCAN+rVV10": 0.94, "HSE06-D3(BJ)": 1.02, "rev-vdW-DF2": 0.89, "RPBE": 0.82, "ωB97M-V": 1.14}, {"member": "InN, at a surface In atom, with one top atom in four uncovered", "r²SCAN+rVV10": 0.86, "HSE06-D3(BJ)": 0.95, "rev-vdW-DF2": 0.83, "RPBE": 0.82, "ωB97M-V": 1.06}], "agreement": {"margin": 0.03, "all methods but RPBE": {"on_each_member's_sign": {"agree": 2, "disagree": 0}, "on_each_pair's_order": {"agree": 1, "disagree": 0}}, "all methods": {"on_each_member's_sign": {"agree": 2, "disagree": 0}, "on_each_pair's_order": {"agree": 0, "disagree": 0, "too_close_to_tell": 1}}, "HSE06-D3(BJ) against r²SCAN+rVV10": {"on_each_member's_sign": {"agree": 2, "disagree": 0}, "on_each_pair's_order": {"agree": 1, "disagree": 0}, "mean_difference": 0.085, "mean_absolute_difference_as_percent_of_the_mean_size": 9.4, "mean_absolute_difference_in_changes_between_members_as_percent_of_their_mean_size": 12.5}, "rev-vdW-DF2 against r²SCAN+rVV10": {"on_each_member's_sign": {"agree": 2, "disagree": 0}, "on_each_pair's_order": {"agree": 1, "disagree": 0}, "mean_difference": -0.04, "mean_absolute_difference_as_percent_of_the_mean_size": 4.4, "mean_absolute_difference_in_changes_between_members_as_percent_of_their_mean_size": 25.0}, "ωB97M-V against r²SCAN+rVV10": {"on_each_member's_sign": {"agree": 2, "disagree": 0}, "on_each_pair's_order": {"agree": 1, "disagree": 0}, "mean_difference": 0.2, "mean_absolute_difference_as_percent_of_the_mean_size": 22.2, "mean_absolute_difference_in_changes_between_members_as_percent_of_their_mean_size": 0.0}, "RPBE against r²SCAN+rVV10": {"on_each_member's_sign": {"agree": 2, "disagree": 0}, "on_each_pair's_order": {"agree": 0, "disagree": 0, "too_close_to_tell": 1}, "mean_difference": -0.08, "mean_absolute_difference_as_percent_of_the_mean_size": 8.9, "mean_absolute_difference_in_changes_between_members_as_percent_of_their_mean_size": 100.0}}}, {"quantity": "the largest rise on the whole way from the reactants to the products, any desorption included, in eV", "methods_and_checks": ["Plane-wave PAW DFT on slabs in the DFT code, with no zero-point terms. A learned potential proposed the structures, r²SCAN+rVV10 converged them, and any other method is a single point on those. This sort of step hasn't been checked against measurements. Where 17 of our saddles' energies from the gas were set against experiments, mostly for small molecules on silicon and metals, r²SCAN+rVV10 was off by 0.38 eV on average (70% of their mean size), and too low in 16. On the same structures the error was 0.30 eV (55%) in rev-vdW-DF2, 0.28 eV (51%) in RPBE. RPBE has no dispersion term, so can put a state that dispersion binds, as it does a large adsorbed molecule, far too high. The methods' agreement is therefore also counted without it."], "members": [{"member": "GaN, at a surface Ga atom, with one top atom in four uncovered", "r²SCAN+rVV10": 0.94, "HSE06-D3(BJ)": 1.02, "rev-vdW-DF2": 0.89, "RPBE": 0.82, "ωB97M-V": 1.14}, {"member": "InN, at a surface In atom, with one top atom in four uncovered", "r²SCAN+rVV10": 0.86, "HSE06-D3(BJ)": 0.95, "rev-vdW-DF2": 0.83, "RPBE": 0.82, "ωB97M-V": 1.06}], "agreement": {"margin": 0.03, "all methods but RPBE": {"on_each_member's_sign": {"agree": 2, "disagree": 0}, "on_each_pair's_order": {"agree": 1, "disagree": 0}}, "all methods": {"on_each_member's_sign": {"agree": 2, "disagree": 0}, "on_each_pair's_order": {"agree": 0, "disagree": 0, "too_close_to_tell": 1}}, "HSE06-D3(BJ) against r²SCAN+rVV10": {"on_each_member's_sign": {"agree": 2, "disagree": 0}, "on_each_pair's_order": {"agree": 1, "disagree": 0}, "mean_difference": 0.085, "mean_absolute_difference_as_percent_of_the_mean_size": 9.4, "mean_absolute_difference_in_changes_between_members_as_percent_of_their_mean_size": 12.5}, "rev-vdW-DF2 against r²SCAN+rVV10": {"on_each_member's_sign": {"agree": 2, "disagree": 0}, "on_each_pair's_order": {"agree": 1, "disagree": 0}, "mean_difference": -0.04, "mean_absolute_difference_as_percent_of_the_mean_size": 4.4, "mean_absolute_difference_in_changes_between_members_as_percent_of_their_mean_size": 25.0}, "ωB97M-V against r²SCAN+rVV10": {"on_each_member's_sign": {"agree": 2, "disagree": 0}, "on_each_pair's_order": {"agree": 1, "disagree": 0}, "mean_difference": 0.2, "mean_absolute_difference_as_percent_of_the_mean_size": 22.2, "mean_absolute_difference_in_changes_between_members_as_percent_of_their_mean_size": 0.0}, "RPBE against r²SCAN+rVV10": {"on_each_member's_sign": {"agree": 2, "disagree": 0}, "on_each_pair's_order": {"agree": 0, "disagree": 0, "too_close_to_tell": 1}, "mean_difference": -0.08, "mean_absolute_difference_as_percent_of_the_mean_size": 8.9, "mean_absolute_difference_in_changes_between_members_as_percent_of_their_mean_size": 100.0}}}, {"quantity": "the saddle's energy from the gas, in eV", "methods_and_checks": ["Plane-wave PAW DFT on slabs in the DFT code, with no zero-point terms. A learned potential proposed the structures, r²SCAN+rVV10 converged them, and any other method is a single point on those. This sort of step hasn't been checked against measurements. Where 17 of our saddles' energies from the gas were set against experiments, mostly for small molecules on silicon and metals, r²SCAN+rVV10 was off by 0.38 eV on average (70% of their mean size), and too low in 16. On the same structures the error was 0.30 eV (55%) in rev-vdW-DF2, 0.28 eV (51%) in RPBE. RPBE has no dispersion term, so can put a state that dispersion binds, as it does a large adsorbed molecule, far too high. The methods' agreement is therefore also counted without it."], "members": [{"member": "GaN, at a surface Ga atom, with one top atom in four uncovered", "r²SCAN+rVV10": -0.46, "HSE06-D3(BJ)": -0.32, "rev-vdW-DF2": -0.29, "RPBE": 0.12, "ωB97M-V": -0.25}, {"member": "InN, at a surface In atom, with one top atom in four uncovered", "r²SCAN+rVV10": -0.3, "HSE06-D3(BJ)": -0.16, "rev-vdW-DF2": -0.12, "RPBE": 0.27, "ωB97M-V": -0.12}], "agreement": {"margin": 0.03, "all methods but RPBE": {"on_each_member's_sign": {"agree": 2, "disagree": 0}, "on_each_pair's_order": {"agree": 1, "disagree": 0}}, "all methods": {"on_each_member's_sign": {"agree": 0, "disagree": 2}, "on_each_pair's_order": {"agree": 1, "disagree": 0}}, "HSE06-D3(BJ) against r²SCAN+rVV10": {"on_each_member's_sign": {"agree": 2, "disagree": 0}, "on_each_pair's_order": {"agree": 1, "disagree": 0}, "mean_difference": 0.14, "mean_absolute_difference_as_percent_of_the_mean_size": 36.8, "mean_absolute_difference_in_changes_between_members_as_percent_of_their_mean_size": 0.0}, "rev-vdW-DF2 against r²SCAN+rVV10": {"on_each_member's_sign": {"agree": 2, "disagree": 0}, "on_each_pair's_order": {"agree": 1, "disagree": 0}, "mean_difference": 0.175, "mean_absolute_difference_as_percent_of_the_mean_size": 46.1, "mean_absolute_difference_in_changes_between_members_as_percent_of_their_mean_size": 6.2}, "ωB97M-V against r²SCAN+rVV10": {"on_each_member's_sign": {"agree": 2, "disagree": 0}, "on_each_pair's_order": {"agree": 1, "disagree": 0}, "mean_difference": 0.195, "mean_absolute_difference_as_percent_of_the_mean_size": 51.3, "mean_absolute_difference_in_changes_between_members_as_percent_of_their_mean_size": 18.8}, "RPBE against r²SCAN+rVV10": {"on_each_member's_sign": {"agree": 0, "disagree": 2}, "on_each_pair's_order": {"agree": 1, "disagree": 0}, "mean_difference": 0.575, "mean_absolute_difference_as_percent_of_the_mean_size": 151.3, "mean_absolute_difference_in_changes_between_members_as_percent_of_their_mean_size": 6.3}}}, {"quantity": "the adsorption energy, in eV", "methods_and_checks": ["Plane-wave PAW DFT on slabs in the DFT code, with no zero-point terms. A learned potential proposed the structures, r²SCAN+rVV10 converged them, and any other method is a single point on those. This sort of step hasn't been checked against measurements. Where 17 of our saddles' energies from the gas were set against experiments, mostly for small molecules on silicon and metals, r²SCAN+rVV10 was off by 0.38 eV on average (70% of their mean size), and too low in 16. On the same structures the error was 0.30 eV (55%) in rev-vdW-DF2, 0.28 eV (51%) in RPBE. RPBE has no dispersion term, so can put a state that dispersion binds, as it does a large adsorbed molecule, far too high. The methods' agreement is therefore also counted without it."], "members": [{"member": "GaN, at a surface Ga atom, with one top atom in four uncovered", "r²SCAN+rVV10": -1.4, "HSE06-D3(BJ)": -1.33, "rev-vdW-DF2": -1.18, "RPBE": -0.7, "ωB97M-V": -1.39}, {"member": "InN, at a surface In atom, with one top atom in four uncovered", "r²SCAN+rVV10": -1.16, "HSE06-D3(BJ)": -1.11, "rev-vdW-DF2": -0.96, "RPBE": -0.56, "ωB97M-V": -1.18}], "agreement": {"margin": 0.03, "all methods but RPBE": {"on_each_member's_sign": {"agree": 2, "disagree": 0}, "on_each_pair's_order": {"agree": 1, "disagree": 0}}, "all methods": {"on_each_member's_sign": {"agree": 2, "disagree": 0}, "on_each_pair's_order": {"agree": 1, "disagree": 0}}, "HSE06-D3(BJ) against r²SCAN+rVV10": {"on_each_member's_sign": {"agree": 2, "disagree": 0}, "on_each_pair's_order": {"agree": 1, "disagree": 0}, "mean_difference": 0.06, "mean_absolute_difference_as_percent_of_the_mean_size": 4.7, "mean_absolute_difference_in_changes_between_members_as_percent_of_their_mean_size": 8.3}, "rev-vdW-DF2 against r²SCAN+rVV10": {"on_each_member's_sign": {"agree": 2, "disagree": 0}, "on_each_pair's_order": {"agree": 1, "disagree": 0}, "mean_difference": 0.21, "mean_absolute_difference_as_percent_of_the_mean_size": 16.4, "mean_absolute_difference_in_changes_between_members_as_percent_of_their_mean_size": 8.3}, "ωB97M-V against r²SCAN+rVV10": {"on_each_member's_sign": {"agree": 2, "disagree": 0}, "on_each_pair's_order": {"agree": 1, "disagree": 0}, "mean_difference": -0.005, "mean_absolute_difference_as_percent_of_the_mean_size": 1.2, "mean_absolute_difference_in_changes_between_members_as_percent_of_their_mean_size": 12.5}, "RPBE against r²SCAN+rVV10": {"on_each_member's_sign": {"agree": 2, "disagree": 0}, "on_each_pair's_order": {"agree": 1, "disagree": 0}, "mean_difference": 0.65, "mean_absolute_difference_as_percent_of_the_mean_size": 50.8, "mean_absolute_difference_in_changes_between_members_as_percent_of_their_mean_size": 41.7}}}, {"quantity": "the reaction energy, in eV", "methods_and_checks": ["Plane-wave PAW DFT on slabs in the DFT code, with no zero-point terms. A learned potential proposed the structures, r²SCAN+rVV10 converged them, and any other method is a single point on those. This sort of step hasn't been checked against measurements. Where 17 of our saddles' energies from the gas were set against experiments, mostly for small molecules on silicon and metals, r²SCAN+rVV10 was off by 0.38 eV on average (70% of their mean size), and too low in 16. On the same structures the error was 0.30 eV (55%) in rev-vdW-DF2, 0.28 eV (51%) in RPBE. RPBE has no dispersion term, so can put a state that dispersion binds, as it does a large adsorbed molecule, far too high. The methods' agreement is therefore also counted without it."], "members": [{"member": "GaN, at a surface Ga atom, with one top atom in four uncovered", "r²SCAN+rVV10": -0.65, "HSE06-D3(BJ)": -0.48, "rev-vdW-DF2": -0.6, "RPBE": -0.9, "ωB97M-V": -0.55}, {"member": "InN, at a surface In atom, with one top atom in four uncovered", "r²SCAN+rVV10": -0.91, "HSE06-D3(BJ)": -0.68, "rev-vdW-DF2": -0.79, "RPBE": -1.01, "ωB97M-V": -0.79}], "agreement": {"margin": 0.03, "all methods but RPBE": {"on_each_member's_sign": {"agree": 2, "disagree": 0}, "on_each_pair's_order": {"agree": 1, "disagree": 0}}, "all methods": {"on_each_member's_sign": {"agree": 2, "disagree": 0}, "on_each_pair's_order": {"agree": 1, "disagree": 0}}, "HSE06-D3(BJ) against r²SCAN+rVV10": {"on_each_member's_sign": {"agree": 2, "disagree": 0}, "on_each_pair's_order": {"agree": 1, "disagree": 0}, "mean_difference": 0.2, "mean_absolute_difference_as_percent_of_the_mean_size": 25.6, "mean_absolute_difference_in_changes_between_members_as_percent_of_their_mean_size": 23.1}, "rev-vdW-DF2 against r²SCAN+rVV10": {"on_each_member's_sign": {"agree": 2, "disagree": 0}, "on_each_pair's_order": {"agree": 1, "disagree": 0}, "mean_difference": 0.085, "mean_absolute_difference_as_percent_of_the_mean_size": 10.9, "mean_absolute_difference_in_changes_between_members_as_percent_of_their_mean_size": 26.9}, "ωB97M-V against r²SCAN+rVV10": {"on_each_member's_sign": {"agree": 2, "disagree": 0}, "on_each_pair's_order": {"agree": 1, "disagree": 0}, "mean_difference": 0.11, "mean_absolute_difference_as_percent_of_the_mean_size": 14.1, "mean_absolute_difference_in_changes_between_members_as_percent_of_their_mean_size": 7.7}, "RPBE against r²SCAN+rVV10": {"on_each_member's_sign": {"agree": 2, "disagree": 0}, "on_each_pair's_order": {"agree": 1, "disagree": 0}, "mean_difference": -0.175, "mean_absolute_difference_as_percent_of_the_mean_size": 22.4, "mean_absolute_difference_in_changes_between_members_as_percent_of_their_mean_size": 57.7}}}]}